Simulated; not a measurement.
{"formula": "C6H14O2S2", "space_group": "P-1", "property": "orbital make-up of the electronic states", "method": {"name": "r²SCAN+rVV10, with Löwdin's projections of the states", "program": "our DFT code", "known_error": "In our tests on 61 crystals, our DFT code and VASP agreed within 0.05 eV on a centre and 1 point on a share nine times in ten, but another choice of orbitals often changes a share by 10 to 60% of itself, and typically moves a centre by 0.1 eV, or by 0.3 for an early metal's d and 0.7 for a metal's p."}, "notes": ["Our DFT code projects the states on free atoms' orbitals, made orthogonal by Löwdin's method, and our own script averages over energy, so counts and shares are approximate.", "A shell's centre is the mean energy of the middle 80% of its filled states, over all its element's atoms, and its marks are the means around their 10% and 90% points. Its count includes its share of the bonds, so a formally empty shell has one too.", "Energies are from the valence-band top, and states are counted down to −12 eV. A shell may have gaps between its marks, so its centre is a mean and needn't be a level. Weight in a distant band can pull a mark far out, and the centre too.", "The shares of the highest filled and the lowest empty state are means over any states that are degenerate with them. Those within 0.3 eV can differ, since a flatter band nearby can outweigh that state.", "The rest of the states lies in shells that aren't named, such as most elements' outer s, or in no orbital, as between the atoms.", "The remaining notes are on the crystal's structure and ground state.", "In a crystal of molecules, the gap in r²SCAN+rVV10 was typically 35 to 45% narrower than by G₀W₀ in our tests."], "caution": "Some of these results are doubtful; see the notes after them.", "structure": {"cell": {"a": 5.259, "b": 5.505, "c": 8.116, "alpha": 86.43, "beta": 84.21, "gamma": 65.49}, "sites": [["C", "2i", 0.1164, 0.3716, 0.4687], ["C", "2i", 0.3076, 0.7987, 0.1225], ["C", "2i", 0.3235, 0.9561, 0.2647], ["H", "2i", 0.1504, 0.2041, 0.5565], ["H", "2i", 0.113, 0.77, 0.1353], ["H", "2i", 0.314, 0.3917, 0.436], ["H", "2i", 0.3197, 0.8961, 0.0025], ["H", "2i", 0.319, 0.8546, 0.3845], ["H", "2i", 0.4811, 0.6014, 0.1235], ["H", "2i", 0.5082, 1.0019, 0.2505], ["O", "2i", 0.2303, 0.7775, 0.6752], ["S", "2i", 0.0265, 0.2775, 0.2794]], "relaxed_in": "r²SCAN+rVV10", "starting_structure": "a measured one from the Crystallography Open Database"}, "values": {"filled_shells": {"C 2p": {"electrons_per_atom": 3.2, "centre_eV": -5.11, "lower_mark_eV": -8.3, "upper_mark_eV": -2.7}, "H 1s": {"electrons_per_atom": 0.7, "centre_eV": -5.52, "lower_mark_eV": -10.3, "upper_mark_eV": -3.1}, "O 2p": {"electrons_per_atom": 4.8, "centre_eV": -2.9, "lower_mark_eV": -6.4, "upper_mark_eV": -0.4}, "S 3p": {"electrons_per_atom": 2.8, "centre_eV": -4.67, "lower_mark_eV": -8.0, "upper_mark_eV": -0.6}}, "shares_within_0.3_eV_of_the_valence_band_top_percent": {"O 2p": 50, "S 3p": 24, "C 2p": 13, "H 1s": 4, "the rest": 10}, "shares_within_0.3_eV_of_the_conduction_band_bottom_percent": {"S 3p": 34, "C 2p": 18, "H 1s": 10, "O 2p": 7, "the rest": 32}, "shares_of_the_highest_filled_state_percent": {"O 2p": 51, "S 3p": 24, "C 2p": 13, "H 1s": 4, "the rest": 8}, "shares_of_the_lowest_empty_state_percent": {"S 3p": 34, "C 2p": 22, "H 1s": 7, "O 2p": 6, "the rest": 32}}, "ground_state": {"method": "r²SCAN+rVV10", "program": "our DFT code", "energy_above_hull_meV_per_atom": 140, "magnetic_order": "none"}, "notes_on_the_results": {"notes": ["What a shell has below the lowest energy that is counted, as in the 2s bands of N, O and F, is left out, so its count can be short. That limit may run through a band here, so the marks and centres of H 1s may depend on it.", "The remaining notes are on the crystal's structure and ground state.", "Its volume ends 11% smaller and its cell's c ends 7% shorter than in the measured structure from which it began. The calculation leaves out thermal and zero-point expansion."]}, "run_times": {"this_property": ["Our DFT code, r²SCAN+rVV10 single point with density of states (24 atoms, 90 k-points, 924-point k-mesh for the density of states): 55 s on 16 vCPUs (Intel Xeon)."]}}